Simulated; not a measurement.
{"formula": "La3Mg3Ir2In", "space_group": "P-62m", "property": "Mössbauer parameters", "of": {"nucleus": "193Ir"}, "method": {"name": "r²SCAN", "program": "dft", "known_error": "These runs use's own PAW data, which differ from the ground state's."}, "notes": ["Spin–orbit coupling is left out, which can move the gradients at and beside Ir and In. In our tests it moved some heavy elements' by next to nothing, and Bi's in Bi₂Se₃ by over half."], "values": {"sites": {"Ir": {"isomer_shift_mm_per_s": 1.94, "quadrupole_splitting_mm_per_s": 2.96, "Vzz_1e21_V_per_m2": 19.2, "asymmetry": 0, "Vzz_axis": "along c"}}}, "structure": {"cell": {"a": 7.569, "c": 4.365}, "sites": [["La", "3f", 0.4329, 0, 0], ["Mg", "3g", 0.7478, 0, 0.5], ["Ir", "2d", "1/3", "2/3", 0.5], ["In", "1a", 0, 0, 0]], "relaxed_in": "r²SCAN", "starting_structure": "a calculated one from the Open Quantum Materials Database"}, "ground_state": {"method": "r²SCAN", "program": "dft", "energy_above_hull_meV_per_atom": 65, "magnetic_order": "none"}, "notes_on_the_results": {"notes": ["The parameters are for atoms at rest. Velocities are for the γ ray of 73 keV. The splitting has the sign of eQVzz, for the ground level's tabulated quadrupole moment Q of +751 mb (Stone, IAEA, INDC(NDS)-0833, 2021).", "By Löwdin's projections in the DFT code, Ir's d orbitals hold 8.29 electrons, and dxy + dx²−y² − (dxz + dyz)/2 − dz² is +0.04, with z along the axis of Vzz. These counts move charge from anions to cations, so they compare only between sites with like neighbours, and to about 0.03 electron. A positive imbalance makes Vzz more positive, but uneven p orbitals, which aren't counted, often outweigh it.", "The isomer shift is against Ir metal, from the density at the nucleus by a straight line that is fitted to the measured shifts of 7 sites. So few sites make the known error itself unsure, and five of them are complex ions, which we calculated in salts of our own choice."]}, "run_times": {"this_property": ["r²SCAN single point with electric field gradients (9 atoms, 2,299 k-points): 53 s on 4 vCPUs (AMD EPYC).", "r²SCAN single point with electric field gradients on a coarser k-mesh as a check (9 atoms, 1,215 k-points): 1.9 min on 4 vCPUs (Intel Xeon).", "r²SCAN single point (9 atoms, 588 k-points): 31 s on 4 vCPUs (AMD EPYC).", "Together these used 13 vCPU-minutes."]}}